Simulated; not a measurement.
{"formula": "Cs2LiAl3F12", "space_group": "R-3m", "property": "point defect", "of": {"defect": "Sm on Li's site"}, "method": {"name": "r²SCAN supercell at one k-point, searched from several starting structures in PBEsol, corrected for its size, and set against HSE06's band edges, with the 4f electrons of Sm held in the core, as many as Sm³⁺ has", "program": "VASP 6.6.1, with our DFT code for the band edges and the permittivity, and pydefect 0.10.1 for the correction", "known_error": "This sort of defect wasn't checked systematically, but donors' levels deeper than 0.1 eV were 0.4 eV from measured ones on average, and anion vacancies' 0.6 eV; any level at which the 4f shell of Sm gains or loses an electron is missing, and so is any charge that needs one; formation energies were 0.5 eV off for Schottky and Frenkel pairs, nearly all in halides, and a like calculation of neutral oxygen vacancies was 0.8 eV off."}, "notes": ["Charges from +2 to −2 were calculated, in a supercell of 72 atoms whose images lie 9.9 Å apart. There, at one mean-value k-point, away from Γ, VASP relaxed 16 defect structures with PBEsol, and then, with r²SCAN, the best at each charge that the defect held. A relaxation stops, often at its first step in the second functional, once it is predicted to gain under 4 meV more in the first or 8 meV in the second, and that gain is counted. One that runs out of steps may have up to 50 meV left. The size correction (after Kumagai and Oba) uses a static permittivity of 5.5 to 8.2 by axis.", "Only the nearest neighbours are listed, so longer bonds may be left out.", "The remaining notes are on the crystal's structure and ground state.", "The gap of a halide in r²SCAN is typically 25 to 35% too narrow, by our tests."], "caution": "Some of these results are doubtful; see the notes after them.", "structure": {"cell": {"a": 6.974, "c": 17.488}, "sites": [["Cs", "6c", 0, 0, 0.373], ["Li", "3a", 0, 0, 0], ["Al", "9d", 0.5, 0, 0.5], ["F", "18h", 0.1255, 0.8745, 0.1821], ["F", "18h", 0.1385, 0.8615, 0.9317]], "relaxed_in": "r²SCAN", "starting_structure": "a measured one from the Crystallography Open Database"}, "values": {"stable_charges": null, "transition_levels": null, "formation_energy_with_fermi_level_at_valence_band_top_eV": null, "formation_energy_with_fermi_level_in_mid_gap_eV": null}, "ground_state": {"method": "r²SCAN", "program": "our DFT code", "energy_above_hull_meV_per_atom": 0, "magnetic_order": "none"}, "notes_on_the_results": {"notes": ["The band edges are HSE06's, by our DFT code, 9.6 eV apart. Aligned by the mean electrostatic potential, HSE06's valence-band top lies 1.13 eV below r²SCAN's, and its conduction-band bottom 0.17 eV above r²SCAN's, whose gap is 8.31 eV with the supercell's settings. Unless it is said below, a deep level stays put while those edges move, so its depth changes by that edge's shift.", "The defect's levels aren't settled, since at a charge of −2 the whole cell rearranged. Started from the same rearrangement, the perfect supercell gains nothing that matters in PBEsol, so the rearrangement is the defect's own, and reaches too far for this cell.", "The study goes on without counting those runs of the defect, so none of the numbers below is settled. As the Fermi level rises through the gap, the defect's charge goes from +2 to 0, then −1. (+2/0) lies 7.84 eV above the valence-band top and 1.77 eV below the conduction-band bottom. It takes more than one electron at once (negative U), and there the charge +1 lies 0.16 eV higher. (0/−1) lies 9.33 eV above the valence-band top and 0.29 eV below the conduction-band bottom.", "At a charge of +2, it has 8 F at 2.24 to 2.62 Å, where Li had 6 F at 2.06 Å, and lies 0.3 Å off the site, and 2 F atoms have moved 0.7 to 0.8 Å towards the defect's site. At a charge of 0, it has 6 F at 2.16 to 2.50 Å, where Li had 6 F at 2.06 Å, and lies 0.4 Å off the site, and one F atom has moved 1.9 Å off its site. At a charge of −1, with one unpaired electron and 78% of the atoms' spin on one Sm, it has 6 F at 2.20 to 2.62 Å, where Li had 6 F at 2.06 Å, and lies 0.5 Å off the site, and one F atom has moved 2.0 Å off its site.", "Formation energy, not settled: −2.32 eV with the Fermi level in mid-gap (−11.94 eV at the valence-band top and 3.46 eV at the conduction-band bottom), under the conditions of growth that favour the defect most, with chemical potentials, counted from the elements at 0 K, of −2.48 eV for Sm and −1.72 eV for Li, in equilibrium with elemental Al, solid AlF₃ from the Materials Project, solid CsAlF₄ from the Materials Project and solid SmF₃ from the Materials Project. Where the energy is below zero, the defect would form until it had moved the Fermi level. The competing phases have Sm only as trivalent, so a real phase with another valence could raise the defect's least cost.", "At a charge of 0 the defect can capture a hole from the valence-band top, which frees 7.68 eV. Its luminescence isn't settled, since its levels aren't, so these numbers are only for information. The atoms then rearrange, by 12.5 amu^½ Å in mass-weighted distance, and give 2.10 eV to phonons, so the emission peaks at 5.58 eV. Of that relaxation, 0.63 eV is the correction for the cell's size, mostly for the ions' polarisation beyond it. The motion and its forces are only those within the cell. An atom moves by 1.5 Å or more, so that distance is too long if a like site lies nearer. By the forces that set off that motion, the phonons' mean energy is 51 meV, and so the Huang–Rhys factor is 41. That makes the band 0.77 eV wide at half its height in the cold, and 0.89 eV at 300 K. The two states' parabolas cross 3.7 eV up, which is the classical barrier to capture without light. Any error in HSE06's gap passes into these energies. This capture is at the level (+1/0), 7.68 eV above the valence-band top and 1.93 eV below the conduction-band bottom. That isn't among the levels above, since the state at a charge of +1 misses being stable by 0.16 eV where it comes nearest. In that state, with one unpaired electron and 85% of the atoms' spin on one Sm, it has 6 F at 2.31 Å, where Li had 6 F at 2.06 Å.", "At a charge of −1 and −2 at least one starting structure didn't settle, or rearranged the whole cell, and is left out. The 4f electrons of Sm are held in the core, so any band edge, level or trapping that they would bring is left out.", "These further numbers aren't settled. Another state at a charge of −2 isn't counted, since the whole cell rearranged. If it is counted, then by r²SCAN's own states, at +2, +1, 0, −1 and −2, (0/−2) lies 0.53 eV below the conduction-band bottom."]}, "run_times": {"this_property": ["Our DFT code, r²SCAN single point (18 atoms, 50 k-points): 7 s on 4 vCPUs (AMD EPYC).", "Our DFT code, HSE06 single point with band energies (18 atoms, 3×3×3 k-mesh, bands at 1 k-point): 25 s on 16 vCPUs (AMD EPYC).", "Our DFT code, r²SCAN single point with band energies (18 atoms, 108 k-points, bands at 4 k-points): 10 s on 4 vCPUs (AMD EPYC).", "Our DFT code, r²SCAN DFPT Γ-point phonons, permittivity and Born charges with their ground state (18 atoms, 50 k-points, further k-points of its own for the field's response): 27 s on 16 vCPUs (AMD EPYC).", "pydefect, finite-size charge corrections, 22 runs: 2 to 4 s each on 4 vCPUs (Intel Xeon), summing to 50 s.", "Its runs, timed or not, include those on the perfect crystal, and any on an element, but not those behind its hull of competing phases."]}}